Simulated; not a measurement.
{"formula": "MgSiTeO6", "space_group": "P-31c", "property": "relaxed structure and formation energy", "method": {"name": "r²SCAN", "program": "dft", "known_error": "On oxides and halides in our tests, it missed measured formation enthalpies by 0.07 eV per atom and volumes by 1% on average. Its competing phases and elements may have used any of our builds. Put on one zero, their energies agreed within 0.13 meV per atom in nine of ten, but about one magnetic run in fifty ended in another state."}, "notes": ["A learned potential took the relaxation's first steps, and DFT finished it. No distortion of lower symmetry was looked for, except any that an order of spins or orbitals brings, so the crystal may be unstable against one.", "The values with spin–orbit coupling rest on a further run, with no atom moved. All the others leave it out.", "The hull is built from a list of measured and predicted phases of these elements, in the same method. Most of those were relaxed by a learned potential and then loosely by DFT, which in a few left the potential's cell as it was.", "Our list of phases has no other structure of this formula, so none was compared.", "The gap in r²SCAN is typically 20 to 30% too narrow, by our tests."], "structure": {"cell": {"a": 4.851, "c": 9.052}, "sites": [["Mg", "2b", 0, 0, 0], ["Si", "2c", "1/3", "2/3", 0.25], ["Te", "2d", "2/3", "1/3", 0.25], ["O", "12i", 0.0199, 0.3707, 0.1381]], "relaxed_in": "r²SCAN", "before_relaxation": {"source": "a calculated one from the Alexandria database", "space_group": "P-31c", "cell": {"a": 4.907, "c": 9.191}, "sites": [["Mg", "2b", 0, 0, 0], ["Si", "2c", "1/3", "2/3", 0.25], ["Te", "2d", "2/3", "1/3", 0.25], ["O", "12i", 0.0209, 0.3717, 0.1381]]}}, "values": {"formation_energy_eV_per_atom": -2.141, "energy_above_hull_meV_per_atom": 49, "cohesive_energy_eV_per_atom": 5.0, "band_gap_eV": 4.03, "gap_is_direct": false, "least_direct_gap_eV": 4.14, "density_g_per_cm3": 4.97, "volume_Å3_per_atom": 10.25, "magnetic_order": "none", "formation_energy_with_spin_orbit_eV_per_atom": -2.133, "band_gap_with_spin_orbit_eV": 4.03, "least_direct_gap_with_spin_orbit_eV": 4.14, "dimensions_of_bonding": 3, "is_polar": false, "nearest_neighbours_Å": {"Si–O": 1.79, "Te–O": 1.92, "Mg–O": 2.15}, "neighbours": {"Mg": "6 O at 2.15 Å [MgO₆ octahedron]", "Si": "6 O at 1.79 Å [SiO₆ octahedron, angles 86 to 92°]", "Te": "6 O at 1.92 Å [TeO₆ octahedron, angles 79 to 95°]", "O": "1 Si at 1.79 Å, 1 Te at 1.92 Å (Si–O–Te 98°) and 1 Mg at 2.15 Å"}, "shortest_distances_of_other_pairs_Å": {"Mg–Si": 3.6}, "lowest_mixture_of_other_formulas": [{"formula": "MgTeO4", "space_group": "P2/c", "share_of_atoms": 0.667, "formation_energy_eV_per_atom": -1.775, "structure_is_from": "the Materials Project"}, {"formula": "SiO2", "space_group": "P3_221", "share_of_atoms": 0.333, "formation_energy_eV_per_atom": -3.021, "structure_is_from": "the Materials Project"}], "energy_above_that_mixture_meV_per_atom": 49}, "notes_on_the_results": {"notes": ["Through its 6 O, Mg shares corners with 6 Si and 6 Te. Through its 6 O, Si shares edges with 3 Te, and corners with 6 Mg. Through its 6 O, Te shares edges with 3 Si, and corners with 6 Mg.", "The formation energy is relative to hcp Mg, diamond Si, trigonal Te and O₂ molecules.", "No moments survive from a start with parallel spins.", "The band gap is indirect, from a point near k = (0.67, −0.33, 0.4) to Γ. The least direct gap lies at Γ. Here k is in the reciprocal axes of the conventional cell."]}, "run_times": {"relaxation_and_ground_state": ["The learned potential PET-MAD, first guess at the structure, which DFT may not use (18 atoms): 17 s on 4 vCPUs (Intel Xeon).", "r²SCAN single point, 3 runs (18 atoms): from 5 s (48 k-points) to 13 s (256 k-points) on 4 vCPUs (AMD EPYC), summing to 26 s.", "r²SCAN relaxation (18 atoms, 75 k-points, 6 steps): 12 s on 4 vCPUs (AMD EPYC).", "r²SCAN single point with band energies (18 atoms, 75 k-points, bands at 69 k-points): 10 s on 16 vCPUs (AMD EPYC).", "r²SCAN single point with band energies (18 atoms, 75 k-points, bands at 30 k-points): 12 s on 4 vCPUs (AMD EPYC).", "r²SCAN+SOC single point with band energies (18 atoms, 48 k-points, bands at 11 k-points): 10 s on 16 vCPUs (AMD EPYC).", "Together these used 9.8 vCPU-minutes."]}}